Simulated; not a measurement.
{"material": "amorphous Sb₁₄Te₈₆", "nominal_atomic_percent": {"Sb": 14.0, "Te": 86.0}, "how_its_cells_were_made": "A learned potential (a NEP) cooled 6 melts of about 100 atoms (starting temperature 1200 K) at 0.7 to 2.1 K/ps, under 0.3 GPa, and another, PET-MAD, annealed them. VASP, in r²SCAN+rVV10 without spin, then relaxed each glass's atoms and volume at 0 K. The melts were cooled under a load, which was chosen to bring six trial glasses near their measured densities. So fast a quench leaves more disorder than a real glass has, and the composition may really crystallise or unmix.", "cell": "Number 2 of 4. One cell's values scatter about the glass's.", "atoms_in_the_cell": {"Sb": 14, "Te": 86}, "structure": {"method": "A learned potential's quench, last relaxed in r²SCAN+rVV10 by our DFT code.", "cubic_cell_side_angstrom": 15.371, "positions_angstrom": {"Sb": [[2.44, 6.31, 1.78], [3.37, 15.09, 7.47], [1.72, 2.11, 10.72], [2.2, 1.5, 2.16], [11.81, 2.27, 7.83], [4.19, 2.58, 5.04], [9.67, 13.38, 6.77], [12.08, 5.22, 13.52], [5.69, 11.33, 5.5], [13.68, 10.73, 0.56], [12.94, 5.75, 2.5], [11.32, 13.03, 13.35], [13.57, 9.44, 4.2], [2.57, 12.96, 3.54]], "Te": [[4.74, 5.72, 10.58], [9.59, 12.94, 10.91], [6.34, 7.6, 11.81], [7.76, 10.4, 9.1], [6.68, 7.72, 0.59], [3.41, 8.2, 15.1], [9.76, 11.16, 1.2], [11.71, 10.65, 8.62], [13.35, 12.91, 8.54], [13.89, 1.05, 13.12], [8.17, 15.36, 11.79], [6.68, 11.76, 11.69], [9.84, 6.62, 14.61], [11.12, 6.26, 5.84], [0.53, 0.22, 8.87], [9.33, 8.94, 12.65], [6.67, 1.38, 0.94], [10.31, 7.55, 10.43], [6.63, 2.66, 12.22], [14.95, 6.79, 4.2], [6.26, 1.91, 8.67], [14.48, 13.02, 6.04], [15.3, 5.87, 7.2], [3.42, 3.32, 7.67], [4.83, 4.82, 1.24], [2.36, 13.59, 0.79], [11.58, 2.8, 0.82], [14.88, 1.71, 1.32], [2.59, 6.7, 6.66], [2.87, 4.94, 12.53], [8.98, 13.95, 4.07], [10.26, 1.16, 14.37], [0.79, 4.82, 0.0], [5.45, 13.56, 13.58], [12.82, 7.03, 11.42], [7.24, 5.0, 7.54], [6.42, 4.36, 4.92], [3.67, 10.96, 9.5], [12.51, 14.83, 4.99], [10.13, 1.33, 3.9], [1.72, 9.29, 6.11], [13.72, 14.62, 1.94], [13.46, 2.05, 5.54], [8.29, 11.03, 3.69], [1.22, 0.42, 12.95], [12.32, 10.48, 12.49], [8.3, 4.68, 11.14], [12.08, 5.09, 8.15], [10.2, 10.69, 5.98], [4.16, 9.83, 3.5], [8.8, 0.87, 9.2], [14.11, 13.32, 14.82], [3.16, 12.3, 6.85], [0.67, 2.41, 7.12], [9.6, 4.63, 1.62], [0.6, 9.72, 8.63], [4.58, 9.85, 12.15], [11.56, 8.2, 2.55], [1.9, 3.85, 3.86], [8.59, 7.33, 6.73], [1.55, 0.05, 4.5], [1.5, 8.02, 13.11], [14.72, 3.64, 11.04], [10.71, 3.44, 11.68], [4.86, 12.14, 0.48], [7.72, 7.43, 3.15], [0.32, 10.35, 2.48], [9.44, 2.5, 6.29], [5.1, 7.26, 4.25], [0.78, 5.76, 9.95], [13.55, 8.55, 7.89], [8.83, 14.83, 0.62], [3.72, 3.22, 14.66], [4.38, 15.05, 10.14], [6.03, 0.11, 6.27], [5.31, 13.78, 3.72], [14.84, 11.4, 11.66], [7.07, 12.94, 7.93], [14.24, 6.85, 0.24], [12.41, 14.79, 11.41], [1.01, 10.65, 13.85], [5.89, 9.02, 7.57], [7.7, 3.45, 14.88], [2.5, 13.08, 10.93], [7.33, 10.3, 15.13], [12.16, 11.87, 2.78]]}}, "density": {"method": "The volume that VASP's r²SCAN+rVV10 gave after the learned potential's quench.", "known_error": "It was about 4% under the measured density in 32 chalcogenide glasses and films.", "g_per_cm3": 5.8}, "thermal_conductivity": {"method": "Calculated by the harmonic theory of Allen and Feldman, in r²SCAN+rVV10 without spin, by our plane-wave PAW DFT code. That relaxed the cell's atoms again at its volume, to 0.003 eV/Å, and found its force constants by perturbation theory, at 300 eV and Γ. They were interpolated to 4×4×4 wavevectors. The long-ranged forces of the Born charges are left out in this cell, where the filled and empty levels at that k-point, which may be a defect's, lie within 0.5 eV, and the levels there are smeared by 0.05 eV. A mode's diffusivity sums its couplings to the others by the heat flux, and we gave that sum's delta function a Gaussian's standard deviation of 0.25 meV, which is four spacings of the lower half of the modes. The modes have Bose–Einstein statistics, and the structure is frozen at every temperature. Anharmonicity, the long free paths of sound waves, any electrons' heat and a film's interfaces are left out.", "known_error": "It usually reads low, and it failed its check on changes. For about 35 chalcogenide glasses and films at room temperature, it gave a median of about 0.75 of the measured value, and 0.6 to 1.15 for eight in ten. Most bulk selenides read about 0.7, as did Ge₂Sb₂Te₅, the best-measured film, while one laboratory's films and two Te-rich glasses mostly read high. It followed the changes among bulk Ge–Ga–Se glasses, but among like tellurides it did worse than assuming none. Other temperatures are unchecked, and many such glasses soften or crystallise below 600 K.", "at_300_k_w_per_m_k": 0.135, "along_x_y_and_z_at_300_k_w_per_m_k": [0.138, 0.137, 0.129], "by_temperature_w_per_m_k": {"100 K": 0.127, "150 K": 0.132, "200 K": 0.133, "250 K": 0.134, "300 K": 0.135, "400 K": 0.135, "500 K": 0.135, "600 K": 0.135}}, "notes_on_the_results": {"remarks": ["3 of the 6 melts showed Bragg peaks at first, and ended amorphous only when cooled again, faster.", "2 of the 6 melts ended with crystallites or stacked layers, and are left out."]}, "run_times": ["r²SCAN+rVV10 relaxation, perturbation theory and Allen–Feldman sums in our DFT code (100 atoms): 4,098 s on 16 vCPUs (AMD EPYC)."]}